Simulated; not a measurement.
{"formula": "LaNi2Si2N", "space_group": "I4/mmm", "property": "orbital make-up of the electronic states", "method": {"name": "r²SCAN, with Löwdin's projections of the states", "program": "our DFT code", "known_error": "In our tests on 61 crystals, our DFT code and VASP agreed within 0.05 eV on a centre and 1 point on a share nine times in ten, but another choice of orbitals often changes a share by 10 to 60% of itself, and typically moves a centre by 0.1 eV, or by 0.3 for an early metal's d and 0.7 for a metal's p."}, "notes": ["Our DFT code projects the states on free atoms' orbitals, made orthogonal by Löwdin's method, and our own script averages over energy, so counts and shares are approximate.", "A shell's centre is the mean energy of the middle 80% of its filled states, over all its element's atoms, and its marks are the means around their 10% and 90% points. Its count includes its share of the bonds, so a formally empty shell has one too.", "Energies are from the Fermi level, and states are counted down to −12 eV. A shell may have gaps between its marks, so its centre is a mean and needn't be a level. Weight in a distant band can pull a mark far out, and the centre too.", "Densities of states are of both spins, and are converged to about 5%, except beside narrow peaks and in dips. Those at the Fermi level are averaged over about 0.1 eV, so beside a steep edge they take in its tail.", "The rest of the states lies in shells that aren't named, such as most elements' outer s, or in no orbital, as between the atoms. Most metals' empty p shells aren't projected on, so their neighbours' counts and shares take in part of that weight.", "The d shell of La is wide enough to take in part of the neighbours' states, so its weight in the filled states and at the Fermi level can be too high.", "The f shell of La is empty in the free atom, so its count is mixed in from other states, and its weight in the filled states and at the Fermi level depends much on the projection."], "caution": "Some of these results are doubtful; see the notes after them.", "values": {"filled_shells": {"La 5d": {"electrons_per_atom": 2.0, "centre_eV": -3.03, "lower_mark_eV": -7.5, "upper_mark_eV": -0.3}, "La 4f": {"electrons_per_atom": 0.2, "centre_eV": -2.33, "lower_mark_eV": -6.1, "upper_mark_eV": -0.2}, "Ni 3d": {"electrons_per_atom": 8.9, "centre_eV": -2.57, "lower_mark_eV": -4.1, "upper_mark_eV": -1.2}, "Si 3p": {"electrons_per_atom": 2.5, "centre_eV": -4.27, "lower_mark_eV": -7.1, "upper_mark_eV": -1.3}, "N 2p": {"electrons_per_atom": 4.3, "centre_eV": -5.38, "lower_mark_eV": -10.1, "upper_mark_eV": -2.5}}, "states_at_the_fermi_level_per_eV_per_atom": 0.49, "mean_states_per_eV_per_atom_in_ranges_from_the_fermi_level": {"−1.5 to 0 eV": 0.45, "−0.3 to 0 eV": 0.44, "0 to 0.3 eV": 0.5, "0 to 1.5 eV": 0.33}, "shares_at_the_fermi_level_percent": {"Ni 3d": 40, "Si 3p": 20, "La 5d": 20, "La 4f": 6, "N 2p": 5, "the rest": 10}, "states_at_the_fermi_level_per_eV_per_atom_of_its_element": {"La 5d": 0.58, "La 4f": 0.16, "Ni 3d": 0.59, "Si 3p": 0.29, "N 2p": 0.15}}, "structure": {"cell": {"a": 3.833, "c": 11.746}, "sites": [["La", "2a", 0, 0, 0], ["Ni", "4d", 0, 0.5, 0.25], ["Si", "4e", 0, 0, 0.3517], ["N", "2b", 0, 0, 0.5]], "relaxed_in": "r²SCAN", "starting_structure": "a calculated one, made by putting other elements into a structure from the Materials Project or the Crystallography Open Database and relaxing it with the learned potential PET-OMat"}, "ground_state": {"method": "r²SCAN", "program": "our DFT code", "energy_above_hull_meV_per_atom": 25, "magnetic_order": "none"}, "notes_on_the_results": {"notes": ["What a shell has below the lowest energy that is counted, as in the 2s bands of N, O and F, is left out, so its count can be short. That limit may run through a band here, so the marks and centres of N 2p may depend on it.", "Within 1.5 eV of the Fermi level the density of states, per eV and atom and averaged over about 0.1 eV, is highest (0.66) at −1.10 eV. It stays above half of that from −1.33 to +0.72 eV. Within 1.5 eV of the Fermi level it is lowest (0.21) at the lower end of that range."]}, "run_times": {"this_property": ["Our DFT code, r²SCAN single point with density of states (6 atoms, 10×10×10 k-mesh, 18×18×18 k-mesh for the density of states): 13 s on 16 vCPUs (AMD EPYC)."]}}